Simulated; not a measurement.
{"formula": "MgHg3Te4", "space_group": "I-42m", "property": "infrared spectrum", "method": {"name": "r²SCAN+rVV10, from the harmonic vibrations at Γ and the Born charges, with the response to a field in r²SCAN", "program": "dft", "known_error": "In our tests of r²SCAN on 200 measured infrared and Raman lines of 41 crystals, half of the frequencies were within 1.6% and nine in ten within 7%, soft ones worst, but no intensity was compared with a measurement."}, "notes": ["By symmetry, the optical modes are 2A1 + 2B1, seen in Raman spectra alone; 4B2 + 6E, seen in both Raman and infrared spectra; and A2, seen in neither.", "Only a few kinds of bond are examined in naming a mode's motion, so it may also stretch others.", "The lines are at their harmonic, transverse frequencies. Stability away from Γ wasn't calculated. Intensities are areas, averaged over directions and for a mole of the formula as it's written. A relative one has the largest as 100, and is null where symmetry forbids the line. Brackets give the direction of the field that is absorbed. Only the main shares of the kinetic energy are given.", "The remaining notes are on the crystal's structure and ground state.", "The ground state's two gaps alone don't show whether spin–orbit coupling has inverted the bands.", "With spin–orbit coupling a gap in r²SCAN+rVV10 is usually too narrow, unless the bands are inverted, so it needn't be nearer the real one than the gap without."], "caution": "Some of these results are doubtful; see the notes after them.", "structure": {"cell": {"a": 6.502, "c": 13.008}, "sites": [["Mg", "2a", 0, 0, 0], ["Hg", "2b", 0, 0, 0.5], ["Hg", "4d", 0, 0.5, 0.25], ["Te", "8i", 0.2471, 0.2471, 0.1236]], "relaxed_in": "r²SCAN+rVV10", "starting_structure": "a calculated one from the Alexandria database"}, "values": {"infrared_active_lines": 10, "strongest_line_cm-1": 246, "its_intensity_km_per_mol": 399, "total_intensity_km_per_mol": 1408, "highest_polar_longitudinal_frequency_cm-1": 259, "lines": [{"frequency_cm-1": 16, "symmetry": "E (⊥ c)", "relative_intensity": 0, "raman_active": true, "kinetic_energy": "Hg 74%, Te 25%"}, {"frequency_cm-1": 21, "symmetry": "B1", "relative_intensity": null, "raman_active": true, "kinetic_energy": "Hg 82%, Te 18%"}, {"frequency_cm-1": 36, "symmetry": "B2 (∥ c)", "relative_intensity": 4, "raman_active": true, "kinetic_energy": "Hg 58%, Te 35%"}, {"frequency_cm-1": 37, "symmetry": "E (⊥ c)", "relative_intensity": 7, "raman_active": true, "kinetic_energy": "Hg 61%, Te 34%"}, {"frequency_cm-1": 96, "symmetry": "E (⊥ c)", "relative_intensity": 53, "raman_active": true, "kinetic_energy": "Hg 65%, Te 32%", "motion": "stretches Hg–Te"}, {"frequency_cm-1": 101, "symmetry": "B2 (∥ c)", "relative_intensity": 37, "raman_active": true, "kinetic_energy": "Hg 65%, Te 34%", "motion": "stretches Hg–Te"}, {"frequency_cm-1": 120, "symmetry": "A1", "relative_intensity": null, "raman_active": true, "kinetic_energy": "Te 100%"}, {"frequency_cm-1": 121, "symmetry": "E (⊥ c)", "relative_intensity": 76, "raman_active": true, "kinetic_energy": "Te 72%, Hg 27%", "motion": "stretches Hg–Te"}, {"frequency_cm-1": 121, "symmetry": "A2", "relative_intensity": null, "raman_active": false, "kinetic_energy": "Te 100%", "motion": "stretches Hg–Te"}, {"frequency_cm-1": 126, "symmetry": "B2 (∥ c)", "relative_intensity": 28, "raman_active": true, "kinetic_energy": "Te 73%, Hg 24%", "motion": "stretches Hg–Te"}, {"frequency_cm-1": 128, "symmetry": "A1", "relative_intensity": null, "raman_active": true, "kinetic_energy": "Te 100%"}, {"frequency_cm-1": 133, "symmetry": "E (⊥ c)", "relative_intensity": 0, "raman_active": true, "kinetic_energy": "Te 80%, Hg 20%", "motion": "stretches Hg–Te"}, {"frequency_cm-1": 142, "symmetry": "B1", "relative_intensity": null, "raman_active": true, "kinetic_energy": "Te 82%, Hg 18%", "motion": "stretches Hg–Te"}, {"frequency_cm-1": 246, "symmetry": "E (⊥ c)", "relative_intensity": 100, "raman_active": true, "kinetic_energy": "Mg 88%", "motion": "stretches Mg–Te"}, {"frequency_cm-1": 251, "symmetry": "B2 (∥ c)", "relative_intensity": 49, "raman_active": true, "kinetic_energy": "Mg 87%", "motion": "stretches Mg–Te"}]}, "ground_state": {"method": "r²SCAN+rVV10", "program": "dft", "energy_above_hull_meV_per_atom": 13, "magnetic_order": "none"}, "notes_on_the_results": {"notes": ["The Born charges, as means over directions and each element's atoms, are 1.89 for Mg, 2.84 for Hg and −2.60 for Te.", "The lowest vibration at Γ, at 16 cm⁻¹, is too near zero to tell whether the crystal would distort.", "Spin–orbit coupling more than halves the gap in r²SCAN+rVV10, so these values, which leave it out, may be far off.", "The remaining notes are on the crystal's structure and ground state.", "In r²SCAN+rVV10, a gap as narrow as this crystal's is often half the real one, or less."]}, "run_times": {"this_property": ["r²SCAN+rVV10 finite-difference Γ-point phonons with their ground state (8 atoms, 147 k-points): 73 s on 16 vCPUs (AMD EPYC).", "r²SCAN DFPT permittivity and Born charges with their ground state (8 atoms, 147 k-points, further k-points of its own for the field's response): 70 s on 16 vCPUs (AMD EPYC).", "Together these used 38 vCPU-minutes."]}}